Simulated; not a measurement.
{"formula": "Bi4Ti3O12", "space_group": "Pc", "property": "Bader charges", "method": {"name": "r²SCAN, with Bader's analysis of the density", "program": "our DFT code", "known_error": "In our tests on over 100 crystals, our DFT code's and VASP's mean charges of an element differed by 0.01 e in the median, and by about 0.3 e at most, in perchlorates, where our DFT code's match a calculation with all the electrons."}, "notes": ["Sites are numbered by element in the order of the structure's list, and are given only where an element's atoms differ by 0.05 e or more.", "A Bader charge is not an oxidation state: in a salt it's usually smaller, and in an alloy it also counts how the atoms share the space.", "Our own script averages the atoms' charges, and gives any maximum of the density on a bond between two like atoms of a non-metal or metalloid to those atoms.", "The values leave out spin–orbit coupling.", "The remaining notes are on the crystal's structure and ground state.", "With spin–orbit coupling a gap in r²SCAN is usually too narrow, so it needn't be nearer the real one than the gap without."], "caution": "The crystal's structure or ground state is in some doubt; see the notes after the results.", "structure": {"cell": {"a": 16.788, "b": 5.411, "c": 5.464, "beta": 99.34}, "sites": [["Bi", "2a", 0, 0.227, 0], ["Bi", "2a", 0.154, 0.2712, 0.5817], ["Bi", "2a", 0.446, 0.2465, 0.7438], ["Bi", "2a", 0.7114, 0.25, 0.8806], ["Ti", "2a", 0.3226, 0.2508, 0.2317], ["Ti", "2a", 0.5814, 0.2524, 0.3575], ["Ti", "2a", 0.8346, 0.2521, 0.4901], ["O", "2a", 0.0782, 0.4896, 0.8176], ["O", "2a", 0.0784, 0.01, 0.3177], ["O", "2a", 0.2183, 0.3041, 0.1861], ["O", "2a", 0.3347, 0.0352, 0.5379], ["O", "2a", 0.3585, 0.4839, 1.0007], ["O", "2a", 0.4656, 0.1856, 0.3481], ["O", "2a", 0.5661, 0.4634, 0.6677], ["O", "2a", 0.6004, 0.0265, 0.1247], ["O", "2a", 0.6984, 0.3228, 0.4673], ["O", "2a", 0.8, 0.0281, 0.2179], ["O", "2a", 0.8276, 0.4516, 0.8028], ["O", "2a", 0.9397, 0.1909, 0.5528]], "relaxed_in": "r²SCAN", "starting_structure": "a calculated one from the Materials Project"}, "values": {"mean_charges_e": {"Bi": 2.0, "Ti": 2.31, "O": -1.24}, "charges_of_unlike_sites_e": {"O1": -1.23, "O2": -1.23, "O3": -1.17, "O4": -1.25, "O5": -1.27, "O6": -1.29, "O7": -1.25, "O8": -1.24, "O9": -1.29, "O10": -1.27, "O11": -1.25, "O12": -1.18}, "mean_basin_volumes_Å3": {"Bi": 17.7, "Ti": 7.1, "O": 12.8}}, "ground_state": {"method": "r²SCAN", "program": "our DFT code", "energy_above_hull_meV_per_atom": 0, "magnetic_order": "none"}, "notes_on_the_results": {"notes": ["The remaining notes are on the crystal's structure and ground state.", "The ground state's band edges weren't searched for again with spin–orbit coupling, so its gap with that may be too wide.", "Without spin–orbit coupling, a wide gap in r²SCAN of an oxide of Bi is typically within about 10% of the measured edge of absorption."]}, "run_times": {"this_property": ["Our DFT code, r²SCAN single point with Bader charges (38 atoms, 84 k-points): 22 s on 16 vCPUs (AMD EPYC)."]}}